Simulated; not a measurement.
{"formula": "Ag2ThCl6", "space_group": "Pnnm", "property": "electric field gradients and quadrupole couplings", "method": {"name": "r²SCAN+rVV10", "program": "dft", "known_error": "In our tests on 74 crystals, 83 quadrupole couplings of various elements lay typically 10% from the measured ones, and within 25% four times in five, though small ones can be far off."}, "notes": ["The gradients are for atoms at rest. Vzz is the tensor's principal value of largest size. A coupling is the size of eQVzz/h, for the isotope's tabulated quadrupole moment Q (Stone, IAEA, INDC(NDS)-0833, 2021). A site's number counts its element's sites in the structure's order.", "Spin–orbit coupling is left out, which can move the gradients at and beside Th. In our tests it moved some heavy elements' by next to nothing, and Bi's in Bi₂Se₃ by over half.", "We haven't compared a gradient at Th with measurement, so the known error doesn't cover it.", "The remaining notes are on the crystal's structure and ground state.", "r²SCAN+rVV10 puts Cu's and Ag's filled d levels too high, so such a compound's gap is typically 1 to 2 eV too narrow, and can close."], "caution": "Some of these results are doubtful; see the notes after them.", "values": {"sites": {"Ag": {"Vzz_1e21_V_per_m2": -0.59, "asymmetry": 0.26}, "Th": {"Vzz_1e21_V_per_m2": -1.56, "asymmetry": 0.47, "isotope": "229Th", "quadrupole_coupling_size_MHz": 118, "highest_NQR_line_MHz": 33.9}, "Cl1": {"Vzz_1e21_V_per_m2": -0.78, "asymmetry": 0.28, "Vzz_axis": "towards a neighbouring Th", "isotope": "35Cl", "quadrupole_coupling_size_MHz": 1.55, "highest_NQR_line_MHz": 0.784}, "Cl2": {"Vzz_1e21_V_per_m2": -5.75, "asymmetry": 0.84, "Vzz_axis": "at 82° to its shortest bond (to Th)", "isotope": "35Cl", "quadrupole_coupling_size_MHz": 11.3, "highest_NQR_line_MHz": 6.31}}}, "structure": {"cell": {"a": 6.153, "b": 6.727, "c": 11.591}, "sites": [["Ag", "4e", 0, 0, 0.1683], ["Th", "2c", 0, 0.5, 0], ["Cl", "4g", 0.2551, 0.1733, 0], ["Cl", "8h", 0.2481, 0.1682, 0.3364]], "relaxed_in": "r²SCAN+rVV10", "starting_structure": "a calculated one from the Alexandria database"}, "ground_state": {"method": "r²SCAN+rVV10", "program": "dft", "energy_above_hull_meV_per_atom": 51, "magnetic_order": "none"}, "notes_on_the_results": {"notes": ["By Löwdin's projections, Cl1's p orbital along the axis of Vzz holds 1.78 electrons, and the two across it 1.83 each on average; Cl2's p orbital along the axis of Vzz holds 1.88 electrons, and the two across it 1.79 each on average. These counts move charge from anions to cations, so they compare only between sites with like neighbours, and to about 0.03 electron. In our tests an imbalance of under 0.2 electron followed the gradient poorly.", "Where the asymmetry is near 1, Vzz's sign and axis say little.", "The remaining notes are on the crystal's structure and ground state.", "The crystal's relaxation began in space group P2_1/c with 18 atoms in the primitive cell, and ended within 0.03 Å of the higher symmetry of space group Pnnm."]}, "run_times": {"this_property": ["r²SCAN+rVV10 single point with electric field gradients (18 atoms, 90 k-points): 18 s on 16 vCPUs (Intel Xeon).", "r²SCAN+rVV10 single point (18 atoms, 90 k-points): 22 s on 16 vCPUs (Intel Xeon).", "Together these used 11 vCPU-minutes."]}}